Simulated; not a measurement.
{"property": "adsorption energy", "adsorbate": "TaCl5", "adsorbate_name": "tantalum pentachloride", "adsorbate_formula": "Cl5Ta", "surface": "bare Ru(0001)", "series": ["Adsorption of compounds of Ta on bare Ru(0001), changing the ligands", "Adsorption of the compounds MCl5 on bare Ru(0001), changing the central atom M", "Adsorption of TaCl5 on the close-packed faces of bare metals, changing the metal", "Adsorption of TaCl5 on the metals, nitrides and oxides that meet in selective deposition, changing the surface", "Adsorption of TaCl5 on Ru(0001), changing how the surface is ended"], "definition": "The energy of the slab with one adsorbate, less those of the relaxed clean slab and the free adsorbate, so that a negative one means binding. It has no zero-point, thermal or spin–orbit term.", "method": "Plane-wave PAW DFT, with a dipole correction and Gaussian smearing of 0.2 eV, extrapolated to none. r²SCAN+rVV10 relaxed the slabs at a cutoff of 570 eV with a shifted 2×2 mesh, and their energies are single points with a shifted 3×3 mesh. rev-vdW-DF2 and vdW-DF2 each relaxed the lowest structure and its references again, with no search of its own (so a looser form may be lower in it) and with the slab scaled to its own lattice, at 510 eV (570 for vdW-DF2). The free adsorbate is in a box, at Γ with 0.01 eV of smearing. The DFT code's cutoffs are the middle of a smooth edge, and its single points have its search for lower electronic states. The slab's runs have no spin.", "slab": "The slab was cut from the bulk crystal, with 4 atomic layers. The lowest 2 are held at the bulk's places. Its cell has 64 Ru, and one adsorbate on one side, which is 0.99 per nm².", "search": "The learned potential PET-MAD with D3 and another learned potential proposed poses from 208 starts and 48 further moves. DFT took a few steps in 10 trials, and went on to relax 4. The search was for the whole molecule, and didn't look for its reactions, whose products may lie much lower. Starts were put in contact, so a barrier may lie between the gas and a structure here.", "known_errors": "Against 16 measured energies of NH₃ and small organic molecules on Cu, Ag, Au and Pt, r²SCAN+rVV10 failed our check. It missed them by 0.22 eV on average (31% of their mean), always binding too strongly, and changes between like cases by 0.22 eV (42%). The other methods' errors in the energies were 11% in rev-vdW-DF2, 34% in vdW-DF2 and 55% in RPBE (4 cases). None of those adsorbates had Cl or Ta. Against the RPA on its own structures, on Cu, Ru, Mo and TiN, r²SCAN+rVV10 bound molecules more strongly by 0.42 eV on average (44%, in 38 cases), and atoms and radicals by 0.45 eV (12%, in 17). rev-vdW-DF2 did so by 21% and 13%. In 70 random cases, two searches that were at least as thorough as this one differed by over 0.05 eV in five (by up to 1.2 eV, or about 50%), and in a sixth only one of them found a minimum with the molecule whole. So a lower structure is missed in a few per cent or more. In 25 cases, 1.3 to 2 times the area moved the energy by 0.02 eV on average (1%), and 0.19 at most. On ten metallic faces two more held layers moved CO's and O's energies by 0.06 eV on average (2%), and by 0.13 at most.", "adsorption_energy_eV": {"r²SCAN+rVV10": -4.08, "rev-vdW-DF2": -3.57, "vdW-DF2": -2.03}, "agreement": "The 3 functionals agree on the sign. They span 2.05 eV, or 50% of r²SCAN+rVV10's value.", "log10_of_the_desorption_rate_per_s": {"about": "Only an estimate, which takes the binding energy for the barrier. Its prefactor of 1e16 per second is assumed, and could be off by two or three powers of ten. Each 0.1 eV of error in the energy is about another, and r²SCAN+rVV10 mostly binds too strongly, so the true rate is probably higher, and may lie outside the range. A reaction may come first.", "150 °C": {"r²SCAN+rVV10": -33, "range_over_the_functionals": [-33, -8]}, "300 °C": {"r²SCAN+rVV10": -20, "range_over_the_functionals": [-20, -2]}}, "in_r²SCAN+rVV10": {"geometry": {"about": "A bond here is a distance within 0.4 Å of the sum of two covalent radii, or 0.3 Å with H.", "binding": "Its Ta is bonded to 3 Ru of the surface; 2 of its Cl are each bonded to 1 Ru of the surface; 2 of its Cl are each bonded to 2 Ru of the surface.", "bonds_to_the_surface": {"adsorbate Ta (which had bonds to 5 Cl) to surface Ru": {"ang": [2.49, 2.93, 2.93], "bond_index_ICOBI": [0.87, 0.31, 0.31]}, "adsorbate Cl (which had bonds to 1 Ta) to surface Ru": {"ang": [2.44, 2.44, 2.5, 2.51, 2.58, 2.58], "bond_index_ICOBI": [0.29, 0.29, 0.25, 0.25, 0.22, 0.22]}}, "height_of_its_lowest_Cl_over_the_outermost_Ru_ang": 2.16, "its_most_changed_bonds_free_and_adsorbed_ang": {"Ta–Cl": [[2.267, 2.602], [2.319, 2.598], [2.267, 2.384], [2.267, 2.363]]}, "largest_move_in_the_slab_but_for_H_ang": {"Ru": 0.11}, "shortest_distance_to_its_periodic_images_ang": 6.16}, "parts_of_the_energy_eV": {"straining_the_slab": 0.33, "straining_the_adsorbate": 2.61, "between_its_periodic_images_without_the_slab": -0.01, "joining_the_two_in_those_shapes": -7.01}, "rVV10's_term_within_the_whole_eV": -0.97, "bader_charges_e": {"net_on_the_adsorbate's_atoms": -0.68, "at_its_closest_bonds_before_and_after": {"adsorbate Ta (which had bonds to 5 Cl)": [2.56, 2.06], "adsorbate Cl (which had bonds to 1 Ta)": [-0.5, -0.54], "surface Ru": [-0.06, -0.17]}}, "dipole_of_the_free_adsorbate_debye": 0.01, "work_function_clean_and_covered_eV": [5.15, 5.46], "d_band_centre_of_the_clean_site_from_the_fermi_level_eV": {"Ru": -1.59}, "vibrations": {"about": "Harmonic and unscaled. The slab is fixed but for atoms bonded to the adsorbate (unless 6.5 or more times as heavy as their partner), so some modes are partly the slab's. The zero-point change is with all of it fixed. The adsorbed list has only modes with over 12% of their kinetic energy on the adsorbate, so it may lack the Ru–Ta stretching against the surface, in which mostly the slab's lighter atom moves. Modes against the surface are rough, and those under 100 cm⁻¹ aren't listed.", "free_per_cm": [406, 405, 405, 365, 332, 188, 187, 167, 141, 141], "adsorbed_per_cm": [337, 307, 300, 255, 250, 242, 239, 235, 212, 196, 187, 187, 185, 182, 180, 173, 143, 143, 131, 125, 109, 105, 104], "change_of_zero_point_energy_on_adsorption_eV": 0.01}, "other_relaxed_structures": [{"binding": "Its Ta is bonded to 3 Ru of the surface; 3 of its Cl are each bonded to 1 Ru of the surface; 1 of its Cl is bonded to 3 Ru of the surface.", "closest_bonds": ["adsorbate Ta (which had bonds to 5 Cl) to surface Ru, 2.52 Å", "adsorbate Ta (which had bonds to 5 Cl) to surface Ru, 2.63 Å"], "energy_from_the_same_zero_eV": -4.02}, {"binding": "Its Ta is bonded to 2 Ru of the surface; 2 of its Cl are each bonded to 1 Ru of the surface; 2 of its Cl are each bonded to 2 Ru of the surface.", "closest_bonds": ["adsorbate Ta (which had bonds to 5 Cl) to surface Ru, 2.58 Å", "adsorbate Ta (which had bonds to 5 Cl) to surface Ru, 2.59 Å"], "energy_from_the_same_zero_eV": -3.99}], "structure": {"about": "In Å, from the slab's nearest atom, with z along the outward normal.", "cell_ang": [[10.788, 0.0, 0.0], [-5.394, 9.343, 0.0], [0.0, 0.0, 27.0]], "adsorbate": ["Ta 1.37 -1.47 2.13", "Cl -0.45 -3.33 2.06", "Cl 1.36 -2.01 4.43", "Cl 3.10 0.14 2.41", "Cl -0.36 0.15 2.40", "Cl 3.18 -3.33 2.07"], "nearest_atoms_of_the_slab": ["Ru 0.00 0.00 0.00", "Ru 2.74 0.00 0.00", "Ru 1.37 -2.37 -0.20", "Ru -1.36 -2.42 -0.08", "Ru 4.09 -2.41 -0.08", "Ru -0.01 -4.69 -0.08", "Ru 2.74 -4.69 -0.08", "Ru -2.71 -4.73 -0.12", "Ru 5.44 -4.72 -0.12", "Ru -2.71 -0.02 -0.11", "Ru 5.44 -0.02 -0.11", "Ru -1.34 2.32 -0.11", "Ru 4.07 2.32 -0.11", "Ru 1.37 2.33 -0.12"]}}, "as_the_other_functionals_relaxed_it": {"rev-vdW-DF2": {"lattice_longer_by_percent": 0.5, "bond_from_its_Ta_to_Ru_ang": 2.51}, "vdW-DF2": {"lattice_longer_by_percent": 3.6, "binding": "Its Ta is bonded to 3 Ru of the surface; 3 of its Cl are each bonded to 1 Ru of the surface; 1 of its Cl is bonded to 2 Ru of the surface.", "bond_from_its_Ta_to_Ru_ang": 2.59}}, "orbital_levels_from_the_vacuum_eV": {"about": "An empty level within 1.2 eV of the vacuum is left out.", "r²SCAN+rVV10": {"free_adsorbate": {"highest_filled": -8.12, "lowest_empty": -4.33}}}, "runs_below": "They are those on the slab with its adsorbate, and any that ran out of memory. The references' had like inputs, and are left out with their warnings. The first steps were stopped after six on purpose, which the DFT code can call a failure.", "run_times": ["relaxations with a learned potential, and not DFT (70 atoms): 20 s on one shared H100.", "search for poses with the learned potential PET-MAD-S 1.6.0 and D3 (70 atoms): 431 s on 16 vCPUs (Intel Xeon).", "r²SCAN+rVV10 first steps from several poses in the DFT code, 3 runs (70 atoms): 400 to 1,259 s each on 8 vCPUs (AMD EPYC, Intel Xeon).", "r²SCAN+rVV10 relaxation, 2 runs (70 atoms): 227 to 277 s each on 8 vCPUs (AMD EPYC).", "r²SCAN+rVV10 forces at displaced structures, for vibrations, in the DFT code (70 atoms): 6,557 s on 8 vCPUs (AMD EPYC).", "run in the DFT code that needed more memory: 732 s on 8 vCPUs (AMD EPYC).", "r²SCAN+rVV10 single point (70 atoms): 670 s on 16 vCPUs (AMD EPYC).", "r²SCAN+rVV10 single point, 3 runs (70 atoms): 579 to 1,297 s each on 8 vCPUs (AMD EPYC, Intel Xeon).", "rev-vdW-DF2 relaxation (70 atoms): 144 s on 8 vCPUs (AMD EPYC).", "rev-vdW-DF2 single point (70 atoms): 120 s on 8 vCPUs (Intel Xeon).", "vdW-DF2 relaxation (70 atoms): 1,473 s on 8 vCPUs (Intel Xeon).", "vdW-DF2 single point (70 atoms): 120 s on 8 vCPUs (AMD EPYC)."]}